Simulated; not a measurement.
{"formula": "CsAsSe2", "space_group": "Pbca", "property": "point defect", "of": {"defect": "F on Se's site", "site": ["Se", "8c", 0.1353, 0.029, 0.4184]}, "method": {"name": "r²SCAN+rVV10 supercell at one k-point, searched from several starting structures in PBEsol, corrected for its size, and set against HSE06's band edges", "program": "VASP 6.6.1, with our DFT code for the band edges and the permittivity, and pydefect 0.10.1 for the correction", "known_error": "Twenty donors' levels were 0.15 eV from measured ones on average, but the seven deeper than 0.1 eV were 0.4 off and the worst 1.4, and localised holes were up to 0.8 eV too deep; formation energies were 0.5 eV off for Schottky and Frenkel pairs, nearly all in halides, and a like calculation of neutral oxygen vacancies was 0.8 eV off."}, "notes": ["Charges from +1 to −1 were calculated, in a supercell of 64 atoms whose images lie 11.8 Å apart. There, at one mean-value k-point, away from Γ, VASP relaxed 13 defect structures with PBEsol, and then, with r²SCAN+rVV10, the best at each charge that the defect held. A relaxation stops, often at its first step in the second functional, once it is predicted to gain under 4 meV more in the first or 8 meV in the second, and that gain is counted. One that runs out of steps may have up to 50 meV left. The size correction (after Kumagai and Oba) uses a static permittivity of 6.9 to 9.1 by axis. Of two sites it is on the one that is lowest at a charge of +1, by 0.35 eV in PBEsol. Its other charges were started only there, and on another site its levels may differ.", "F₂ is taken as no richer than at 1000 K and 1 bar, and all else is at 0 K.", "The remaining notes are on the crystal's structure and ground state.", "A real form can lie above another if it is made at high pressure or temperature. DFT can also misrank two forms, as r²SCAN puts rutile above anatase, and hcp Co above bcc.", "The gap in r²SCAN+rVV10 is typically 20 to 30% too narrow, by our tests."], "caution": "Some of these results are doubtful; see the notes after them.", "values": {"host_band_gap_eV": 2.0, "stable_charges": [1, 0, -1], "transition_levels": [{"charges": "+1/0", "above_valence_band_eV": null, "below_conduction_band_eV": null}, {"charges": "0/-1", "above_valence_band_eV": 1.21, "below_conduction_band_eV": 0.79, "kind": "hole localised at the defect"}], "formation_energy_with_fermi_level_at_valence_band_top_eV": {"+1": 0.41, "0": 1.02, "-1": 2.23}, "formation_energy_with_fermi_level_in_mid_gap_eV": 1.02, "growth_for_these_energies": {"favours_the_defect": "most", "chemical_potentials_from_elements_at_0_K_eV": {"F": -3.37, "Se": -0.2}, "in_equilibrium_with": ["solid CsAs₂Se₃ from the Materials Project", "solid CsF from the Materials Project"]}, "unpaired_electrons": {"+1": 0, "0": 1, "-1": 0}, "capture_of_a_carrier": {"charge_before": 0, "captures": "electron", "zero_phonon_line_eV": 0.79, "relaxation_energy_eV": 0.32, "mean_phonon_energy_meV": 20, "huang_rhys_factor": 15.7, "classical_barrier_to_nonradiative_capture_eV": 0.18, "emission_peak_if_radiative_eV": 0.47, "emission_width_at_300_K_eV": 0.31}}, "structure": {"cell": {"a": 6.806, "b": 9.651, "c": 16.533}, "sites": [["Cs", "8c", 0.1352, 0.1953, 0.0767], ["As", "8c", 0.2379, 0.0294, 0.2847], ["Se", "8c", 0.0155, 0.6323, 0.7153], ["Se", "8c", 0.1353, 0.029, 0.4184]], "relaxed_in": "r²SCAN+rVV10", "starting_structure": "a measured one from the Crystallography Open Database"}, "ground_state": {"method": "r²SCAN+rVV10", "program": "our DFT code", "energy_above_hull_meV_per_atom": 7, "magnetic_order": "none"}, "notes_on_the_results": {"notes": ["Aligned by the mean electrostatic potential, HSE06's valence-band top lies 0.20 eV below r²SCAN+rVV10's, and its conduction-band bottom 0.25 eV above r²SCAN+rVV10's, whose gap is 1.54 eV with the supercell's settings. Unless it is said below, a deep level stays put while those edges move, so its depth changes by that edge's shift.", "The level (+1/0) isn't settled, since if the localised hole comes out too deep, it comes out too near the valence band. The crossing (+1/−1) doesn't depend on that, and lies 0.91 eV above the valence-band top. At the level (0/−1) the hole is localised on a single As (one with 2 Se neighbours). Its energy is taken from the orbital that it empties, in the distorted cell with that orbital filled, since r²SCAN would spread it out, and moves with the valence-band top from r²SCAN to HSE06.", "At a charge of +1, it has 1 As at 1.83 Å, where Se had 1 As at 2.32 Å, and lies 0.9 Å off the site. At a charge of −1, it has 1 As at 2.60 Å and 3 Cs at 2.70 to 2.81 Å, where Se had 1 As at 2.32 Å, and lies 1.5 Å off the site, and one As atom has moved 1.0 Å towards the defect's site. At a charge of 0 the defect has the localised hole. 49% of its orbital is on one As, with 15% on one Se and 10% on another As nearby. The first As's 2 bonds to Se, of 2.35 to 2.55 Å, change by between −0.07 and +0.02 Å.", "At a charge of 0 the defect can capture an electron from the conduction-band bottom, which frees 0.79 eV. The atoms then move, by 4.9 amu^½ Å in mass-weighted distance, and give 0.32 eV to phonons, so the emission peaks at 0.47 eV. Of that relaxation, 0.08 eV is the correction for the cell's size, mostly for the ions' polarisation beyond it. The motion and its forces are only those within the cell. By the forces that set off that motion, the phonons' mean energy is 20 meV, and so the Huang–Rhys factor is 16. That makes the band 0.19 eV wide at half its height in the cold, and 0.31 eV at 300 K. The two states' parabolas cross 0.18 eV up, which is the classical barrier to capture without light. Any error in HSE06's gap passes into these energies. Stiff modes rule the phonons' mean energy, so the Huang–Rhys factor is a lower bound. The electron is taken from its band's edge, though by this method it first traps itself in this crystal, by 0.20 eV, which would lower the zero-phonon line by as much. In our tests in GaN, this method's emission peaks were 0.15 to 0.9 eV too low.", "These numbers aren't settled, and are only for information. Counted from the valence-band top, the runs put the level (+1/0) at 0.61 eV.", "The charge 0 is stable by only 0.30 eV, which is within this method's error, so it may not be stable at all. Only the nearest neighbours are listed, so longer bonds may be left out.", "The remaining notes are on the crystal's structure and ground state.", "The crystal lies 7 meV per atom above another structure of this formula, a measured one (COD 2208447) in space group P2_1/c."]}, "run_times": {"this_property": ["Our DFT code, r²SCAN single point (32 atoms, 12 k-points): 24 s on 4 vCPUs (AMD EPYC).", "Our DFT code, r²SCAN single point (32 atoms, 40 k-points): 21 s on 16 vCPUs (AMD EPYC).", "Our DFT code, r²SCAN single point with band energies, 3 runs (32 atoms): from 23 s (12 k-points, bands at 18 k-points) to 31 s (12 k-points, bands at 39 k-points) on 16 vCPUs, summing to 80 s.", "Our DFT code, HSE06 single point with band energies (32 atoms, 6 k-points, bands at 2 k-points): 4.2 min on 32 vCPUs (Intel Xeon).", "Our DFT code, r²SCAN DFPT Γ-point phonons, permittivity and Born charges with their ground state (32 atoms, 18 k-points, further k-points of its own for the field's response): 8.1 min on 16 vCPUs (Intel Xeon).", "pydefect, finite-size charge corrections, 16 runs: 2 to 4 s each on 4 vCPUs (AMD EPYC), summing to 45 s.", "Its runs, timed or not, include those on the perfect crystal, and any on an element, but not those behind its hull of competing phases."]}}